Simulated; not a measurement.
{"series": "SiH2OH* → SiHOH* + H*, on the clean faces of conductors", "what_changes": "the face", "about": "These values are gathered from the members' own records, and the series may have further members that aren't given here. A pair of members is compared in the methods that have both. The methods disagree on it if two put it in opposite orders, each by more than any stated margin, and it's otherwise too close to tell if one is within that margin. Signs are counted likewise. A percentage is null where the mean size is within the margin. Agreement between methods doesn't show that they're right.", "quantities": [{"quantity": "the reaction's energy, in eV", "methods_and_checks": ["Plane-wave PAW DFT. rev-vdW-DF2 made the structures and vibrations, from starts that learned potentials proposed, and r²SCAN+rVV10, optB88-vdW and RPBE are single points on those structures. optB88-vdW is close kin to rev-vdW-DF2, so their agreement shows little, and RPBE has no dispersion, so it binds large fragments too weakly. A star marks what is adsorbed. Each fragment is alone in its cell on a clean face, where a film that grows is crowded and rough. Energies are electronic, with no zero-point energy unless they say so. Against 9 binding energies of H, O and small molecules on Ru, Rh and Ir, derived from measurements, the mean absolute error was 0.33 eV (29% of the mean size) in rev-vdW-DF2, 0.49 (43%) in r²SCAN+rVV10, 0.33 (29%) in optB88-vdW and 0.29 (25%) in RPBE. In rev-vdW-DF2, all of them were too strong. RPBE's error is mostly that of NH₃ and two alkanes, which it binds too weakly or not at all. In rev-vdW-DF2, 7 differences between them of over 0.2 eV (0.61 on average) were 25% off, and 100% had the right sign. So rev-vdW-DF2 missed our pass mark (0.2 eV and 25%, with differences under 50% off and 85% right in sign). Trends between faces are barely tested. No measured case had a halogen, a precursor or a large ligand, or was on Mo or a compound."], "members": [{"member": "CsCl-type RuSi(110)", "rev-vdW-DF2": 0.21, "r²SCAN+rVV10": 0.17, "optB88-vdW": 0.32, "RPBE": 0.27}, {"member": "Mo(110)", "rev-vdW-DF2": -0.43, "r²SCAN+rVV10": -0.47, "optB88-vdW": -0.42, "RPBE": -0.43}, {"member": "Mo(111)", "rev-vdW-DF2": -0.16, "r²SCAN+rVV10": -0.18, "optB88-vdW": -0.17, "RPBE": -0.18}, {"member": "Mo(321)", "rev-vdW-DF2": -0.4, "r²SCAN+rVV10": -0.44, "optB88-vdW": -0.4, "RPBE": -0.45}, {"member": "Mo₃Si(110)", "rev-vdW-DF2": 0.09, "r²SCAN+rVV10": 0.13, "optB88-vdW": 0.11, "RPBE": 0.12}, {"member": "Mo₅Si₃(110)", "rev-vdW-DF2": -0.01, "r²SCAN+rVV10": 0.0, "optB88-vdW": -0.01, "RPBE": 0.0}, {"member": "Ru(0001)", "note": "SiH2OH* is 0.36 eV higher in rev-vdW-DF2 in the lowest pose found with no bond past the usual limit. SiHOH* is 0.13 eV higher in rev-vdW-DF2 in the lowest pose found with no bond past the usual limit.", "rev-vdW-DF2": -0.34, "r²SCAN+rVV10": -0.34, "optB88-vdW": -0.32, "RPBE": -0.3}, {"member": "Ru(10-11)", "rev-vdW-DF2": -0.36, "r²SCAN+rVV10": -0.39, "optB88-vdW": -0.32, "RPBE": -0.3}, {"member": "Ru(10-15)", "note": "SiH2OH* is 0.35 eV higher in rev-vdW-DF2 in the lowest pose found with no bond past the usual limit.", "rev-vdW-DF2": -0.26, "r²SCAN+rVV10": -0.25, "optB88-vdW": -0.27, "RPBE": -0.18}, {"member": "W(110)", "rev-vdW-DF2": -0.4, "r²SCAN+rVV10": -0.48, "optB88-vdW": -0.38, "RPBE": -0.42}, {"member": "hexagonal MoSi₂(10-11)", "note": "SiH2OH* moves an atom of the slab by 1.04 Å, so it doesn't simply lie on the face as that was cut.", "rev-vdW-DF2": -0.4, "r²SCAN+rVV10": -0.42, "optB88-vdW": -0.37, "RPBE": -0.46}, {"member": "tetragonal MoSi₂(110)", "rev-vdW-DF2": -0.15, "r²SCAN+rVV10": -0.2, "optB88-vdW": -0.1, "RPBE": -0.09}, {"member": "tetragonal MoSi₂(112)", "rev-vdW-DF2": -0.24, "r²SCAN+rVV10": -0.28, "optB88-vdW": -0.27, "RPBE": -0.37}, {"member": "tetragonal WSi₂(112)", "rev-vdW-DF2": -0.28, "r²SCAN+rVV10": -0.32, "optB88-vdW": -0.3, "RPBE": -0.41}], "agreement": {"margin": 0.05, "all methods but RPBE": {"on_each_member's_sign": {"agree": 13, "disagree": 0, "too_close_to_tell": 1}, "on_each_pair's_order": {"agree": 68, "disagree": 0, "too_close_to_tell": 23}}, "all methods": {"on_each_member's_sign": {"agree": 13, "disagree": 0, "too_close_to_tell": 1}, "on_each_pair's_order": {"agree": 62, "disagree": 4, "too_close_to_tell": 25}}, "r²SCAN+rVV10 against rev-vdW-DF2": {"on_each_member's_sign": {"agree": 13, "disagree": 0, "too_close_to_tell": 1}, "on_each_pair's_order": {"agree": 74, "disagree": 0, "too_close_to_tell": 17}, "mean_difference": -0.0243, "mean_absolute_difference_as_percent_of_the_mean_size": 12.3, "mean_absolute_difference_in_changes_between_members_as_percent_of_their_mean_size": 15.4}, "optB88-vdW against rev-vdW-DF2": {"on_each_member's_sign": {"agree": 13, "disagree": 0, "too_close_to_tell": 1}, "on_each_pair's_order": {"agree": 70, "disagree": 0, "too_close_to_tell": 21}, "mean_difference": 0.0164, "mean_absolute_difference_as_percent_of_the_mean_size": 9.9, "mean_absolute_difference_in_changes_between_members_as_percent_of_their_mean_size": 17.2}, "RPBE against rev-vdW-DF2": {"on_each_member's_sign": {"agree": 13, "disagree": 0, "too_close_to_tell": 1}, "on_each_pair's_order": {"agree": 67, "disagree": 4, "too_close_to_tell": 20}, "mean_difference": -0.005, "mean_absolute_difference_as_percent_of_the_mean_size": 20.1, "mean_absolute_difference_in_changes_between_members_as_percent_of_their_mean_size": 35.1}}}, {"quantity": "the barrier, as the rise from the reactants to the highest of them, the top and the products, in eV", "methods_and_checks": ["Plane-wave PAW DFT. rev-vdW-DF2 made the structures and vibrations, from starts that learned potentials proposed, and r²SCAN+rVV10, optB88-vdW and RPBE are single points on those structures. optB88-vdW is close kin to rev-vdW-DF2, so their agreement shows little, and RPBE has no dispersion, so it binds large fragments too weakly. A star marks what is adsorbed. Each fragment is alone in its cell on a clean face, where a film that grows is crowded and rough. Energies are electronic, with no zero-point energy unless they say so. Against 15 barriers of small molecules on Ru, Rh, Ir and NiAl, derived from measurements (three are those of functionals that match molecular beams, one of them RPBE), the mean absolute error was 0.41 eV (46% of the mean size) in rev-vdW-DF2, 0.50 (55%) in r²SCAN+rVV10, 0.35 (39%) in optB88-vdW and 0.16 (18%) in RPBE. On average rev-vdW-DF2 put the 7 from the gas 0.56 eV (77%) too low, the 5 splittings on the surface 0.29 eV (31%) too low and the 3 recombinations 0.28 eV (22%) too high. In rev-vdW-DF2, 29 differences between them of over 0.2 eV (0.87 on average) were 58% off, and 86% had the right sign. So rev-vdW-DF2 missed our pass mark (0.2 eV and 25%, with differences under 50% off and 85% right in sign). RPBE met it. Trends between faces are barely tested. No measured case had a halogen, a precursor or a large ligand, or was on Mo or a silicide."]}]}